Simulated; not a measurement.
{"material": "amorphous Ta₂O₅ on InGaP₂", "family": "amorphous insulators on silicon, germanium and other cubic channels", "design": {"channel": "InGaP2", "host": "Ta", "guest": null, "share": 0.5, "nitrogen": 0}, "what": "one periodic stack of amorphous Ta₂O₅ and InGaP₂(001), with two interfaces", "formula": "Ga24In24Ta36O102P40", "method": "A stack is periodic, with two abrupt interfaces on InGaP₂(001), and has no native oxide, interlayer, hydrogen or fixed charge. Both of the channel's faces end in Ga and In. The insulator has just enough extra anions to take the electrons of the faces' cut bonds. The channel is an unstrained, ordered cell of eight atoms, and not a random alloy. The insulator was melted and quenched between the faces by the learned potential PET-MAD, with every mass set to 25 u, under restraints that keep the channel whole, its back bonds free of anions, the anions apart and the film unpolarised. Then r²SCAN relaxed it for up to about eight steps at one k-point, with the channel's inner planes held, and lined up the two sides by the potentials at their atoms. The insulator's edges are medians over 6 cells of the glass alone, which PET-MAD quenched and r²SCAN relaxed. They are from PBE0 with 1/ε∞ of exact exchange, in one snapshot of PET-MAD's zero-point and 300 K vibrations. The channel's edges are HSE06's at r²SCAN's lattice, with the valence edge raised as spin–orbit coupling raises r²SCAN's. The code is our DFT code, but for the channel's lattice and spin–orbit shift and the glass's ε∞, which are VASP's.", "check_against_measurements": {"summary": "This method failed its check, against internal photoemission from one group on 12 channels and photoemission from seven groups on silicon. Between channels, a change in the insulator's conduction edge over the channel's valence edge was 0.68 eV off (root mean square), where 0.5 was allowed and predicting no change gives 0.70. A change of insulator was 0.69 eV off for electrons, against 0.64, and 0.87 for holes, against 0.92. Without silica, both were about twice as far off as predicting no change. Against internal photoemission, the conduction edges of insulators other than silica lay 0.5 eV too low on silicon, on average, and 0.5 eV too high on germanium. Barriers for holes were 0.7 eV too high on average, and Al₂O₃'s and HfO₂'s on silicon 0.9 to 2.3 eV too high. Nine of the alloy channels weren't compared, SiGe among them. The channel's gap, which the barrier for electrons subtracts, is unchecked, as are the density, the permittivity and the bonds.", "properties": {}}, "caveats": ["The potential feels no long-range field, and it sets where the ions near the interface end up, and so the interface's dipole. Melting eight pairs again in r²SCAN moved their mean barriers by up to 0.7 eV, and the standard errors leave that out.", "A stack has a gap if r²SCAN gives it over 0.3 eV at its one k-point. The others are averaged in, and the mean is unsound if they are the majority.", "By our own rule, a cell is partly crystallised if its cations' strongest Bragg peak is over half a perfect crystal's. Glassy ones have 0.15 to 0.4 of it, and some lie between.", "The hybrid's gaps of these glasses can miss those of real films by about 2 eV either way. Silica's is 9.9 eV against a measured 8.9 (Afanas'ev and Stesmans, 2000)."], "this_stack": {"electron_barrier_ev": 1.472, "hole_barrier_ev": 2.466, "r2scan_gap_at_one_k_point_ev": 2.108}, "mean_of_all_stacks": {"electron_barrier_ev": 1.179, "hole_barrier_ev": 2.759, "percent_with_a_gap": 100.0}, "partly_crystallised": false, "strongest_bragg_peak_of_the_cations": 0.31, "mean_atom_of_the_channel_faces": {"bonds_to_insulator_anions": 2.188, "bonds_to_insulator_cations": 0.125, "bonds_along_the_face": 0.0, "share_with_under_four_bonds": 0.0}, "largest_force_left_ev_angstrom": 0.055, "quench_ps": 13.8, "structure_from_learned_potential": {"lattice_angstrom": [[11.355, 0.0, 0.0], [0.0, 11.355, 0.0], [0.0, 0.0, 33.383]], "sites_fractional": [["Ga", 0.0399, 0.016, 0.4168], ["In", 0.2216, 0.2436, 0.4289], ["Ga", 0.9561, 0.482, 0.4323], ["In", 0.2384, 0.7634, 0.4333], ["Ga", 0.4736, 0.9983, 0.4242], ["In", 0.7684, 0.2381, 0.4272], ["Ga", 0.5137, 0.5145, 0.4183], ["In", 0.7297, 0.7443, 0.4286], ["P", 0.0959, 0.378, 0.3858], ["P", 0.3742, 0.1365, 0.384], ["P", 0.127, 0.8667, 0.379], ["P", 0.383, 0.6352, 0.3841], ["P", 0.6197, 0.361, 0.3829], ["P", 0.8966, 0.1265, 0.3797], ["P", 0.6055, 0.8781, 0.3846], ["P", 0.8807, 0.6311, 0.3876], ["Ga", 0.0019, 0.2557, 0.3388], ["In", 0.2548, 0.0035, 0.3392], ["Ga", 0.9995, 0.7467, 0.3408], ["In", 0.2464, 0.4997, 0.3435], ["Ga", 0.499, 0.248, 0.3402], ["In", 0.749, 0.9995, 0.3416], ["Ga", 0.4981, 0.7499, 0.34], ["In", 0.7511, 0.499, 0.3419], ["P", 0.1144, 0.125, 0.2976], ["P", 0.3856, 0.375, 0.2976], ["P", 0.1144, 0.625, 0.2976], ["P", 0.3856, 0.875, 0.2976], ["P", 0.6144, 0.125, 0.2976], ["P", 0.8856, 0.375, 0.2976], ["P", 0.6144, 0.625, 0.2976], ["P", 0.8856, 0.875, 0.2976], ["Ga", 0.0, 0.0, 0.2551], ["In", 0.25, 0.25, 0.2551], ["Ga", 0.0, 0.5, 0.2551], ["In", 0.25, 0.75, 0.2551], ["Ga", 0.5, 0.0, 0.2551], ["In", 0.75, 0.25, 0.2551], ["Ga", 0.5, 0.5, 0.2551], ["In", 0.75, 0.75, 0.2551], ["P", 0.1144, 0.375, 0.2126], ["P", 0.3856, 0.125, 0.2126], ["P", 0.1144, 0.875, 0.2126], ["P", 0.3856, 0.625, 0.2126], ["P", 0.6144, 0.375, 0.2126], ["P", 0.8856, 0.125, 0.2126], ["P", 0.6144, 0.875, 0.2126], ["P", 0.8856, 0.625, 0.2126], ["Ga", 0.0, 0.25, 0.1701], ["In", 0.25, 0.0, 0.1701], ["Ga", 0.0, 0.75, 0.1701], ["In", 0.25, 0.5, 0.1701], ["Ga", 0.5, 0.25, 0.1701], ["In", 0.75, 0.0, 0.1701], ["Ga", 0.5, 0.75, 0.1701], ["In", 0.75, 0.5, 0.1701], ["P", 0.1144, 0.125, 0.1275], ["P", 0.3856, 0.375, 0.1275], ["P", 0.1144, 0.625, 0.1275], ["P", 0.3856, 0.875, 0.1275], ["P", 0.6144, 0.125, 0.1275], ["P", 0.8856, 0.375, 0.1275], ["P", 0.6144, 0.625, 0.1275], ["P", 0.8856, 0.875, 0.1275], ["Ga", 0.0042, 0.9987, 0.0873], ["In", 0.2556, 0.2495, 0.0822], ["Ga", 0.0019, 0.4973, 0.0866], ["In", 0.2485, 0.7522, 0.0847], ["Ga", 0.4975, 0.0044, 0.0853], ["In", 0.745, 0.2541, 0.0862], ["Ga", 0.4975, 0.5024, 0.0843], ["In", 0.7516, 0.7458, 0.0857], ["P", 0.1172, 0.3832, 0.0416], ["P", 0.3998, 0.131, 0.0372], ["P", 0.1189, 0.8857, 0.0431], ["P", 0.3753, 0.6199, 0.0401], ["P", 0.6181, 0.3823, 0.0421], ["P", 0.8836, 0.1219, 0.0494], ["P", 0.6143, 0.8766, 0.0468], ["P", 0.8888, 0.6194, 0.0447], ["Ga", 0.0013, 0.2429, 0.0094], ["In", 0.267, 0.9942, 0.9987], ["Ga", 0.9929, 0.7599, 0.005], ["In", 0.2018, 0.5437, 0.9954], ["Ga", 0.534, 0.2528, 0.9944], ["In", 0.7594, 0.9919, 0.0059], ["Ga", 0.4918, 0.7567, 0.0071], ["In", 0.7807, 0.4769, 0.0013], ["Ta", 0.6802, 0.0618, 0.7126], ["Ta", 0.0763, 0.8205, 0.5329], ["O", 0.5132, 0.799, 0.887], ["Ta", 0.5121, 0.9009, 0.9306], ["Ta", 0.8441, 0.9631, 0.4907], ["O", 0.5617, 0.7161, 0.959], ["O", 0.6651, 0.5599, 0.6124], ["O", 0.8856, 0.5479, 0.8231], ["O", 0.8809, 0.3229, 0.9768], ["O", 0.3717, 0.9729, 0.8461], ["O", 0.6639, 0.9297, 0.9492], ["O", 0.2641, 0.0843, 0.6649], ["O", 0.4679, 0.046, 0.9109], ["O", 0.7029, 0.2113, 0.7399], ["O", 0.9244, 0.0238, 0.822], ["Ta", 0.7631, 0.9144, 0.5851], ["Ta", 0.7019, 0.2673, 0.8403], ["O", 0.414, 0.2382, 0.6325], ["O", 0.1569, 0.4227, 0.7872], ["O", 0.5203, 0.0974, 0.4655], ["O", 0.9086, 0.3839, 0.7623], ["O", 0.6485, 0.5847, 0.4464], ["O", 0.7817, 0.3934, 0.6887], ["O", 0.9091, 0.8521, 0.5348], ["O", 0.1244, 0.0938, 0.8745], ["O", 0.6865, 0.3862, 0.8021], ["O", 0.7007, 0.117, 0.8217], ["O", 0.0951, 0.2077, 0.8017], ["O", 0.5913, 0.1293, 0.6699], ["O", 0.5565, 0.1663, 0.5641], ["Ta", 0.2821, 0.2493, 0.6679], ["O", 0.1911, 0.5401, 0.6142], ["O", 0.6778, 0.775, 0.5728], ["O", 0.2665, 0.6183, 0.467], ["O", 0.77, 0.7308, 0.915], ["O", 0.7062, 0.7604, 0.7212], ["O", 0.9974, 0.2586, 0.586], ["Ta", 0.3731, 0.4069, 0.9129], ["Ta", 0.242, 0.2756, 0.7778], ["O", 0.9934, 0.6163, 0.7446], ["Ta", 0.612, 0.1169, 0.5112], ["O", 0.1215, 0.419, 0.546], ["O", 0.5872, 0.6892, 0.7872], ["O", 0.9383, 0.8214, 0.7037], ["Ta", 0.0702, 0.0522, 0.9259], ["O", 0.7321, 0.8471, 0.4796], ["O", 0.9699, 0.074, 0.5205], ["O", 0.9472, 0.1838, 0.9037], ["Ta", 0.7444, 0.3759, 0.7427], ["O", 0.2572, 0.3598, 0.4748], ["O", 0.7286, 0.3201, 0.6132], ["Ta", 0.0026, 0.5084, 0.7855], ["O", 0.2529, 0.8074, 0.6182], ["O", 0.1352, 0.0997, 0.4481], ["O", 0.9354, 0.4755, 0.6106], ["O", 0.5841, 0.436, 0.7321], ["Ta", 0.8088, 0.2144, 0.9396], ["O", 0.9014, 0.0262, 0.6033], ["O", 0.816, 0.4038, 0.4561], ["Ta", 0.6571, 0.4434, 0.4839], ["O", 0.3343, 0.5792, 0.768], ["O", 0.106, 0.6805, 0.558], ["O", 0.673, 0.1819, 0.9753], ["Ta", 0.2001, 0.4956, 0.497], ["Ta", 0.5452, 0.7742, 0.7384], ["Ta", 0.0811, 0.4086, 0.5983], ["O", 0.1574, 0.3179, 0.6418], ["O", 0.3155, 0.4591, 0.8578], ["O", 0.5025, 0.4322, 0.467], ["Ta", 0.9288, 0.9254, 0.6606], ["O", 0.7132, 0.5129, 0.9463], ["Ta", 0.7374, 0.6295, 0.8104], ["O", 0.0784, 0.1466, 0.9748], ["O", 0.5182, 0.708, 0.5187], ["O", 0.6504, 0.2818, 0.5017], ["O", 0.8496, 0.0539, 0.952], ["O", 0.4204, 0.8391, 0.7725], ["O", 0.6007, 0.9062, 0.822], ["O", 0.4416, 0.6525, 0.5946], ["Ta", 0.0215, 0.1022, 0.572], ["O", 0.3446, 0.7072, 0.8395], ["O", 0.3176, 0.2463, 0.8959], ["O", 0.111, 0.6097, 0.821], ["Ta", 0.7612, 0.9534, 0.8149], ["O", 0.8722, 0.2701, 0.8371], ["Ta", 0.8504, 0.6783, 0.7159], ["Ta", 0.2323, 0.9758, 0.6194], ["O", 0.566, 0.9383, 0.7181], ["O", 0.4112, 0.8776, 0.9771], ["O", 0.531, 0.2369, 0.8566], ["O", 0.1278, 0.8271, 0.4816], ["O", 0.0852, 0.9593, 0.652], ["O", 0.3892, 0.8772, 0.4552], ["O", 0.7242, 0.2843, 0.8986], ["Ta", 0.631, 0.6193, 0.9165], ["O", 0.7355, 0.018, 0.5394], ["O", 0.7544, 0.1014, 0.4719], ["O", 0.4918, 0.5254, 0.9097], ["O", 0.2329, 0.2292, 0.7249], ["O", 0.8208, 0.0341, 0.6836], ["O", 0.4553, 0.3272, 0.9549], ["Ta", 0.7807, 0.4519, 0.6335], ["O", 0.2996, 0.5571, 0.5413], ["O", 0.0451, 0.5167, 0.4755], ["O", 0.3256, 0.178, 0.8142], ["O", 0.1112, 0.9355, 0.5719], ["Ta", 0.9947, 0.1565, 0.8415], ["Ta", 0.8253, 0.8816, 0.9233], ["Ta", 0.4265, 0.8393, 0.5102], ["O", 0.3815, 0.3654, 0.7694], ["O", 0.509, 0.9663, 0.528], ["Ta", 0.5204, 0.1156, 0.6165], ["O", 0.8397, 0.6033, 0.6701], ["O", 0.0913, 0.6692, 0.9767], ["O", 0.6546, 0.5204, 0.5329], ["Ta", 0.4001, 0.1432, 0.8638], ["O", 0.7562, 0.9824, 0.76], ["O", 0.4742, 0.6507, 0.7111], ["Ta", 0.2695, 0.5721, 0.8195], ["Ta", 0.4289, 0.4847, 0.7304], ["O", 0.9305, 0.9328, 0.446], ["O", 0.7763, 0.9511, 0.8763], ["O", 0.4032, 0.003, 0.6109], ["Ta", 0.2681, 0.6588, 0.5846], ["O", 0.2569, 0.4724, 0.9423], ["O", 0.3557, 0.4019, 0.6897], ["O", 0.6676, 0.5944, 0.8599], ["O", 0.8675, 0.8449, 0.9841], ["O", 0.2141, 0.9904, 0.9409], ["Ta", 0.4473, 0.8412, 0.8282], ["O", 0.7689, 0.5655, 0.7552], ["O", 0.9918, 0.9071, 0.9159], ["O", 0.8503, 0.8233, 0.626], ["Ta", 0.5877, 0.6384, 0.5693], ["O", 0.6503, 0.9869, 0.6139], ["O", 0.1837, 0.1182, 0.5906], ["O", 0.2956, 0.8085, 0.5413], ["O", 0.8013, 0.7798, 0.8118]]}, "structure_after_r2scan": {"lattice_angstrom": [[11.355, 0.0, 0.0], [0.0, 11.355, 0.0], [0.0, 0.0, 33.383]], "sites_fractional": [["Ga", 0.0394, 0.019, 0.4152], ["In", 0.2232, 0.2475, 0.4283], ["Ga", 0.9582, 0.4844, 0.4311], ["In", 0.2398, 0.7672, 0.4327], ["Ga", 0.4753, 0.9989, 0.4238], ["In", 0.7665, 0.2391, 0.4284], ["Ga", 0.5154, 0.5126, 0.4169], ["In", 0.7293, 0.7429, 0.4267], ["P", 0.0959, 0.3798, 0.3851], ["P", 0.3759, 0.1384, 0.3839], ["P", 0.1261, 0.8673, 0.3782], ["P", 0.3833, 0.6362, 0.3843], ["P", 0.6201, 0.3597, 0.382], ["P", 0.8948, 0.1307, 0.3797], ["P", 0.6051, 0.8783, 0.3839], ["P", 0.8827, 0.6332, 0.3863], ["Ga", 0.0021, 0.256, 0.3385], ["In", 0.2557, 0.0046, 0.3394], ["Ga", 0.9999, 0.7476, 0.34], ["In", 0.2476, 0.5008, 0.3435], ["Ga", 0.4994, 0.2475, 0.3395], ["In", 0.7498, 0.0001, 0.3417], ["Ga", 0.4979, 0.7498, 0.3397], ["In", 0.7521, 0.4998, 0.342], ["P", 0.1144, 0.125, 0.2976], ["P", 0.3856, 0.375, 0.2976], ["P", 0.1144, 0.625, 0.2976], ["P", 0.3856, 0.875, 0.2976], ["P", 0.6144, 0.125, 0.2976], ["P", 0.8856, 0.375, 0.2976], ["P", 0.6144, 0.625, 0.2976], ["P", 0.8856, 0.875, 0.2976], ["Ga", 0.0, 0.0, 0.2551], ["In", 0.25, 0.25, 0.2551], ["Ga", 0.0, 0.5, 0.2551], ["In", 0.25, 0.75, 0.2551], ["Ga", 0.5, 0.0, 0.2551], ["In", 0.75, 0.25, 0.2551], ["Ga", 0.5, 0.5, 0.2551], ["In", 0.75, 0.75, 0.2551], ["P", 0.1144, 0.375, 0.2126], ["P", 0.3856, 0.125, 0.2126], ["P", 0.1144, 0.875, 0.2126], ["P", 0.3856, 0.625, 0.2126], ["P", 0.6144, 0.375, 0.2126], ["P", 0.8856, 0.125, 0.2126], ["P", 0.6144, 0.875, 0.2126], ["P", 0.8856, 0.625, 0.2126], ["Ga", 0.0, 0.25, 0.1701], ["In", 0.25, 0.0, 0.1701], ["Ga", 0.0, 0.75, 0.1701], ["In", 0.25, 0.5, 0.1701], ["Ga", 0.5, 0.25, 0.1701], ["In", 0.75, 0.0, 0.1701], ["Ga", 0.5, 0.75, 0.1701], ["In", 0.75, 0.5, 0.1701], ["P", 0.1144, 0.125, 0.1275], ["P", 0.3856, 0.375, 0.1275], ["P", 0.1144, 0.625, 0.1275], ["P", 0.3856, 0.875, 0.1275], ["P", 0.6144, 0.125, 0.1275], ["P", 0.8856, 0.375, 0.1275], ["P", 0.6144, 0.625, 0.1275], ["P", 0.8856, 0.875, 0.1275], ["Ga", 0.0039, 0.9988, 0.0871], ["In", 0.2558, 0.2488, 0.082], ["Ga", 0.0013, 0.4977, 0.0863], ["In", 0.2488, 0.7516, 0.0844], ["Ga", 0.4977, 0.0034, 0.085], ["In", 0.7457, 0.2535, 0.086], ["Ga", 0.4976, 0.5015, 0.0842], ["In", 0.7515, 0.7462, 0.0855], ["P", 0.117, 0.3836, 0.0412], ["P", 0.3992, 0.1292, 0.0363], ["P", 0.1172, 0.8845, 0.0422], ["P", 0.3749, 0.6181, 0.0392], ["P", 0.6171, 0.3803, 0.0411], ["P", 0.8844, 0.1216, 0.0484], ["P", 0.6148, 0.8766, 0.0457], ["P", 0.8881, 0.6191, 0.0436], ["Ga", 0.0008, 0.2445, 0.0084], ["In", 0.2657, 0.992, 0.9975], ["Ga", 0.9939, 0.7574, 0.0034], ["In", 0.2003, 0.5439, 0.9946], ["Ga", 0.5355, 0.2473, 0.9936], ["In", 0.759, 0.9938, 0.0041], ["Ga", 0.491, 0.7568, 0.0067], ["In", 0.7785, 0.476, 0.0004], ["Ta", 0.6856, 0.0583, 0.7143], ["Ta", 0.0857, 0.8209, 0.532], ["O", 0.5153, 0.7968, 0.8855], ["Ta", 0.5138, 0.8961, 0.9301], ["Ta", 0.8484, 0.9561, 0.4899], ["O", 0.5595, 0.7166, 0.9575], ["O", 0.6633, 0.5512, 0.6116], ["O", 0.8832, 0.5446, 0.8232], ["O", 0.8792, 0.3239, 0.9753], ["O", 0.3673, 0.9689, 0.8448], ["O", 0.666, 0.9281, 0.9479], ["O", 0.2708, 0.0871, 0.6641], ["O", 0.4677, 0.0403, 0.9096], ["O", 0.7034, 0.2096, 0.7401], ["O", 0.9236, 0.0227, 0.8209], ["Ta", 0.7684, 0.9103, 0.5846], ["Ta", 0.6992, 0.2638, 0.8403], ["O", 0.4233, 0.2398, 0.6335], ["O", 0.1568, 0.422, 0.7861], ["O", 0.527, 0.0987, 0.4639], ["O", 0.907, 0.3823, 0.7617], ["O", 0.6502, 0.583, 0.4439], ["O", 0.7781, 0.3911, 0.6889], ["O", 0.9159, 0.847, 0.5331], ["O", 0.1203, 0.0912, 0.8744], ["O", 0.6836, 0.3839, 0.8022], ["O", 0.6981, 0.1134, 0.8214], ["O", 0.0948, 0.2081, 0.8012], ["O", 0.5997, 0.1221, 0.6694], ["O", 0.5645, 0.1645, 0.5633], ["Ta", 0.2893, 0.252, 0.6683], ["O", 0.1913, 0.5417, 0.6137], ["O", 0.6849, 0.7694, 0.5722], ["O", 0.2714, 0.6274, 0.4688], ["O", 0.7693, 0.7253, 0.9131], ["O", 0.7053, 0.7583, 0.7201], ["O", 0.0075, 0.2555, 0.584], ["Ta", 0.3718, 0.4009, 0.913], ["Ta", 0.2433, 0.2744, 0.7779], ["O", 0.9922, 0.613, 0.7448], ["Ta", 0.6176, 0.1146, 0.5104], ["O", 0.1195, 0.4256, 0.5455], ["O", 0.5862, 0.6861, 0.7866], ["O", 0.942, 0.8164, 0.7023], ["Ta", 0.0626, 0.05, 0.9258], ["O", 0.736, 0.8424, 0.4781], ["O", 0.9775, 0.0694, 0.5195], ["O", 0.9443, 0.1854, 0.9015], ["Ta", 0.7437, 0.3746, 0.7437], ["O", 0.2553, 0.3687, 0.4735], ["O", 0.7304, 0.313, 0.6134], ["Ta", 0.0021, 0.5071, 0.786], ["O", 0.257, 0.8082, 0.6172], ["O", 0.1393, 0.1004, 0.4454], ["O", 0.9345, 0.4676, 0.6112], ["O", 0.5835, 0.4371, 0.7322], ["Ta", 0.8096, 0.2128, 0.9389], ["O", 0.9037, 0.0259, 0.6022], ["O", 0.8189, 0.4071, 0.4542], ["Ta", 0.6591, 0.4442, 0.4827], ["O", 0.3332, 0.5805, 0.7685], ["O", 0.1134, 0.6754, 0.5536], ["O", 0.6747, 0.174, 0.9742], ["Ta", 0.201, 0.5029, 0.4972], ["Ta", 0.5436, 0.7742, 0.739], ["Ta", 0.0826, 0.4074, 0.5978], ["O", 0.1681, 0.3173, 0.6394], ["O", 0.3138, 0.453, 0.8571], ["O", 0.5049, 0.4312, 0.4659], ["Ta", 0.9343, 0.9251, 0.6607], ["O", 0.7084, 0.5098, 0.9452], ["Ta", 0.7361, 0.6264, 0.8106], ["O", 0.0768, 0.1513, 0.9727], ["O", 0.5202, 0.7077, 0.5184], ["O", 0.6565, 0.2801, 0.4985], ["O", 0.8575, 0.0517, 0.9499], ["O", 0.416, 0.8352, 0.7721], ["O", 0.5983, 0.9037, 0.8189], ["O", 0.4442, 0.6554, 0.5948], ["Ta", 0.0263, 0.0973, 0.571], ["O", 0.3434, 0.7035, 0.8394], ["O", 0.313, 0.2411, 0.8952], ["O", 0.1091, 0.6069, 0.8213], ["Ta", 0.7603, 0.9504, 0.8157], ["O", 0.8683, 0.2662, 0.8354], ["Ta", 0.8492, 0.6766, 0.7158], ["Ta", 0.2379, 0.9778, 0.6194], ["O", 0.5671, 0.9386, 0.7196], ["O", 0.4101, 0.8768, 0.9759], ["O", 0.5271, 0.2331, 0.8561], ["O", 0.1302, 0.8369, 0.4801], ["O", 0.09, 0.9647, 0.652], ["O", 0.3931, 0.8767, 0.4542], ["O", 0.722, 0.2811, 0.8982], ["Ta", 0.6269, 0.6166, 0.9158], ["O", 0.7401, 0.0127, 0.5381], ["O", 0.7594, 0.0975, 0.4716], ["O", 0.4873, 0.5233, 0.9091], ["O", 0.2362, 0.2297, 0.7246], ["O", 0.8243, 0.0309, 0.6835], ["O", 0.459, 0.3197, 0.9529], ["Ta", 0.7793, 0.446, 0.634], ["O", 0.3068, 0.5562, 0.5417], ["O", 0.0492, 0.5264, 0.4732], ["O", 0.3263, 0.1743, 0.8132], ["O", 0.1102, 0.9312, 0.5736], ["Ta", 0.9937, 0.1548, 0.8408], ["Ta", 0.8264, 0.8746, 0.9229], ["Ta", 0.4275, 0.8379, 0.5094], ["O", 0.3815, 0.3658, 0.7693], ["O", 0.5122, 0.9655, 0.5252], ["Ta", 0.5287, 0.1172, 0.6167], ["O", 0.8377, 0.6023, 0.6698], ["O", 0.0929, 0.6696, 0.9739], ["O", 0.6566, 0.5209, 0.5317], ["Ta", 0.3973, 0.1385, 0.8639], ["O", 0.7628, 0.9792, 0.7601], ["O", 0.4726, 0.6527, 0.7105], ["Ta", 0.2676, 0.5684, 0.82], ["Ta", 0.4293, 0.4875, 0.731], ["O", 0.9306, 0.9337, 0.444], ["O", 0.774, 0.9459, 0.8755], ["O", 0.4098, 0.0064, 0.6109], ["Ta", 0.2715, 0.658, 0.5847], ["O", 0.2556, 0.4641, 0.9425], ["O", 0.3574, 0.4061, 0.6896], ["O", 0.6624, 0.589, 0.859], ["O", 0.8666, 0.8421, 0.9823], ["O", 0.2066, 0.9874, 0.9403], ["Ta", 0.445, 0.8382, 0.8278], ["O", 0.7671, 0.5637, 0.7551], ["O", 0.9904, 0.901, 0.9134], ["O", 0.8577, 0.8232, 0.6254], ["Ta", 0.5898, 0.636, 0.5691], ["O", 0.6538, 0.9828, 0.6119], ["O", 0.1928, 0.1127, 0.5875], ["O", 0.2935, 0.8123, 0.54], ["O", 0.7999, 0.7766, 0.8112]]}, "definitions": "The barrier for holes is the channel's valence edge less the insulator's, and that for electrons is the insulator's conduction edge less the channel's. By our own rule, the glass's valence edge passes over one filled level for every 20 anions, which in oxides usually puts it 0.2 to 0.7 eV under the highest, and with nitrogen can put it further. Its conduction edge passes over up to as many empty levels that are spread over fewer than ten atoms.", "run_times": ["r²SCAN and HSE06 on the channel's crystal in our DFT code (8 atoms): 85 s on 16 vCPUs (Intel Xeon).", "melt, quench and vibrations of the glass with PET-MAD, 6 runs (98 atoms): 900 to 1,981 s each on 4 vCPUs (AMD EPYC, Intel Xeon).", "r²SCAN relaxation of the glass in our DFT code, 6 runs (98 atoms): 135 to 507 s each on 16 vCPUs (AMD EPYC, Intel Xeon).", "levels of the glass in our DFT code, once with HSE06 and twice with dielectric-dependent PBE0, 6 runs (98 atoms): 205 to 414 s each on 16 vCPUs (AMD EPYC).", "melt and quench of the insulator on the channel with PET-MAD, 10 runs (226 atoms): 549 to 1,226 s each on 16 vCPUs (AMD EPYC, Intel Xeon).", "r²SCAN relaxation of the stack in our DFT code, 10 runs (226 atoms): 208 to 638 s each on 16 vCPUs (AMD EPYC, Intel Xeon)."]}